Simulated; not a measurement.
{"formula": "NaZnP", "space_group": "P4/nmm", "property": "lattice thermal conductivity", "of": {"temperature_K": 600}, "method": {"name": "the phonons' Boltzmann equation with three-phonon, four-phonon and isotope scattering, and wave-like tunnelling between branches, on forces from r²SCAN", "program": "The DFT code, phono3py 4.13 and FourPhonon 1.3, with our own scripts for the force constants", "known_error": "In our tests near 300 K, some in PBEsol, crystals that were too anharmonic for this method or had imaginary modes came out at 0.3 to 4 times the measured value."}, "notes": ["The crystal is taken as perfectly ordered, and any mixing of its elements on one kind of site, as in a solid solution, would usually lower the conductivity, and greatly if their masses differ widely.", "Wavevectors q are in the reciprocal axes of the conventional cell.", "The remaining notes are on the crystal's structure and ground state.", "A real form can lie above another if it is made at high pressure or temperature. DFT can also misrank two forms, as r²SCAN puts rutile above anatase, and hcp Co above bcc.", "The gap in r²SCAN is typically 20 to 30% too narrow, by our tests."], "caution": "Some of these results are doubtful; see the notes after them.", "structure": {"origin_choice": 2, "cell": {"a": 4.03, "c": 6.864}, "sites": [["Na", "2c", 0.25, 0.25, 0.3552], ["Zn", "2a", 0.75, 0.25, 0], ["P", "2c", 0.25, 0.25, 0.7886]], "relaxed_in": "r²SCAN", "starting_structure": "a calculated one from the Materials Project"}, "values": {"conductivity_W_per_m_K": null}, "ground_state": {"method": "r²SCAN", "program": "dft", "energy_above_hull_meV_per_atom": 21, "magnetic_order": "none"}, "notes_on_the_results": {"notes": ["The conductivity isn't settled, since in displacements as large as thermal motion's at 600 K the cubic forces are 31.4% of the harmonic ones, and we trust force constants of the lattice at rest only up to 30%. Its phonons' widths are on average 7.3% of their frequencies. The fitted force constants give no imaginary phonon.", "The solution itself came to 1.56 W/(m K), as a mean over directions. That and the figures below may be far off, and count as no values. In our tests, crystals that were too anharmonic mostly came out at 0.4 to 0.9 times their measured conductivities, but CuI at 4 times. The force constants were fitted to the forces in 108 randomly displaced supercells, with Born charges found by perturbation theory with r²SCAN.", "By direction, the solution came to 1.78 W/(m K) in the plane of a and b, and 1.14 along c.", "The heat capacity is 2.19 MJ/(m³ K). In displacements as large as classical thermal motion's, the cubic forces are 31% of the harmonic ones. The strongest bonds set that figure, which says little of a loosely held atom. Over all the modes, most of which carry little heat, the phonons' widths are on average 7.3% of their frequencies. Four-phonon collisions make 14% of the scattering of those that carry the heat.", "Half of the heat is carried by phonons below 62 cm⁻¹, and nine tenths below 150, in a spectrum that reaches 320. Half is carried by free paths of over 8.2 nm, in modes that hold 1.5% of the heat capacity. Half is carried by phonons that are faster than 2.5 km/s, and half by those that live longer than 2.8 ps. These medians follow whichever modes still carry the heat, so more scattering can raise them.", "By frequency, in steps of 20 cm⁻¹ from zero, the shares of the heat are 7, 23, 18, 19, 12, 5, 4, 3, 1 and 3%, with 5% above 200. By branch, counted from the lowest at each wavevector, the first 6 carry 23, 30, 28, 3, 2 and 1%, and the other 12 together 14%.", "These are the 8 modes with the largest shares of the heat on this mesh of 2,025 wavevectors, each with its number of equivalent wavevectors, its frequency, speed and lifetime, and their joint share: branch 2 at q = (1/15, 0, 1/9), ×8, 24 cm⁻¹, 3.0 km/s, 19 ps, 2.9%; branch 3 at q = (1/15, 0, 0), ×4, 30 cm⁻¹, 5.4 km/s, 9.8 ps, 2.9%; branch 2 at q = (1/15, 0, 0), ×4, 15 cm⁻¹, 2.8 km/s, 36 ps, 2.8%; branch 3 at q = (1/15, 0, 1/9), ×8, 38 cm⁻¹, 4.8 km/s, 6.4 ps, 2.5%; branch 3 at q = (0, 0, 1/9), ×2, 25 cm⁻¹, 4.6 km/s, 21 ps, 2.2%; branch 3 at q = (1/15, 1/15, 1/9), ×8, 45 cm⁻¹, 4.4 km/s, 6.1 ps, 1.8%; branch 3 at q = (2/15, 1/15, 1/9), ×16, 65 cm⁻¹, 4.4 km/s, 3.5 ps, 1.7%; branch 3 at q = (1/15, 1/15, 0), ×4, 39 cm⁻¹, 4.8 km/s, 7.6 ps, 1.5%. The modes nearest Γ also stand for the longer waves that the mesh misses, so their shares, and those of the lowest frequencies, depend on the mesh.", "It would be 16% higher without four-phonon scattering, the same with one isotope of each element, and the same by relaxation times, which treat every collision as resisting the flow. Tunnelling between modes gives 14% of it, or 0.22 W/(m K), which is left out of the shares of the heat above. Our own correction for the longest sound waves, which phono3py's mesh samples poorly, gives 8% of the conductivity. In grains of 100 nm, whose walls scatter every phonon, it is 1.37 W/(m K), or 88% as much. That includes 0.22 W/(m K) of tunnelling, which was calculated again with the walls' scattering added to the modes' widths. Of the heat in those grains, tunnelling aside, half is carried below 65 cm⁻¹ and nine tenths below 162, and the lowest three branches carry 78%. With tunnelling, the conductivity within such a grain is 1.58 W/(m K) along a, 1.58 along b and 0.94 along c. Tunnelling isn't calculated again for the mean values without four-phonon scattering and with one isotope of each element, but is held at 0.22 W/(m K).", "By the fitted force constants, the lowest optical mode at Γ is 115 cm⁻¹, moving the atoms mostly perpendicular to c, with 51% of its kinetic energy on Zn, 34% on P and 15% on Na; and the lowest mode of the waves that double the cell, at Z, is 44 cm⁻¹, moving the atoms mostly perpendicular to c, with 70% of its kinetic energy on Zn and 23% on P. A mode can be low because its atoms are heavy, so these shares needn't show which atom is held most loosely.", "At 600 K its phonons are strongly damped. Heat then also shifts their frequencies, which is left out, and can change the value by a third or more.", "A separate calculation of its harmonic spectrum, by frozen waves, found no imaginary mode at its own wavevectors.", "The remaining notes are on the crystal's structure and ground state.", "The crystal lies 21 meV per atom above another structure of this formula, one built by analogy with a form of KZnP, in space group P6_3/mmc."]}, "run_times": {"this_property": ["Drawing of randomly displaced supercells: 1 s on 4 vCPUs (Intel Xeon).", "r²SCAN single point, 110 runs: from 5 s (24 atoms, 2×2×2 k-mesh) to 18 s (30 atoms, 12 k-points) on 4 vCPUs (AMD EPYC), summing to 19 min.", "r²SCAN single point, 2 runs (30 atoms, 3×3×3 k-mesh): 10 s each on 16 vCPUs (AMD EPYC).", "r²SCAN DFPT permittivity and Born charges with their ground state (6 atoms, 192 k-points, 1,352-point k-mesh for the density and further k-points of its own for the field's response): 76 s on 4 vCPUs (AMD EPYC).", "phono3py and FourPhonon, phonon Boltzmann transport with three-phonon scattering and randomly sampled four-phonon processes, after a fit of force constants to given forces (6 atoms, 2,025 three-phonon q-points): 3.6 min on 16 vCPUs (AMD EPYC).", "Together these used 2.4 vCPU-hours."]}}